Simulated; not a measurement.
{"formula": "Sc2MgRh4In", "space_group": "P4/mmm", "property": "plasma frequency and Fermi velocity", "method": {"name": "r²SCAN", "program": "The DFT code and BoltzTraP2 26.3.1", "known_error": "In our tests on 28 metals, its plasma frequencies missed the measured ones by 13% in the median and were mostly too high, most of all in the magnets Fe and FeSn, at 1.7 and 2.6 times the measured."}, "notes": ["BoltzTraP2 interpolated the bands from 390 irreducible k-points. The sums over the Fermi surface are at 300 K, without spin–orbit coupling. The plasma frequency is Drude's, unscreened. All electrons are taken to have one mean free path λ, which isn't calculated. Correlations that make electrons heavier are left out."], "values": {"plasma_frequency_eV": 4.32, "rms_fermi_velocity_1e5_m_per_s": 6.02, "resistivity_times_mean_free_path_1e-16_ohm_m2": 16.8, "lowest_plasma_frequency_eV": 4.31, "highest_plasma_frequency_eV": 4.35, "resistivity_times_mean_free_path_along_best_axis_1e-16_ohm_m2": 16.6, "resistivity_times_mean_free_path_along_worst_axis_1e-16_ohm_m2": 16.8}, "structure": {"cell": {"a": 4.487, "c": 6.353}, "sites": [["Sc", "1a", 0, 0, 0], ["Sc", "1d", 0.5, 0.5, 0.5], ["Mg", "1b", 0, 0, 0.5], ["Rh", "4i", 0, 0.5, 0.2536], ["In", "1c", 0.5, 0.5, 0]], "relaxed_in": "r²SCAN", "starting_structure": "a calculated one from the Open Quantum Materials Database"}, "ground_state": {"method": "r²SCAN", "program": "dft", "energy_above_hull_meV_per_atom": 0, "magnetic_order": "none"}, "notes_on_the_results": {"notes": ["The plasma frequency is 4.31 eV in the ab plane and 4.35 along c, with a root mean square of 4.32. On their own k-mesh, these sums have 0.32 states per eV and atom at the Fermi level.", "The resistivity times λ is 16.8 × 10⁻¹⁶ Ω m² in the ab plane and 16.6 along c, with a harmonic mean of 16.8."]}, "run_times": {"this_property": ["r²SCAN single point with band energies, 2 runs (8 atoms, 360 k-points): 19 s (bands at 168 k-points) and 23 s (bands at 72 k-points) on 4 vCPUs (AMD EPYC).", "r²SCAN single point with band energies, 3 runs (8 atoms, 360 k-points): from 9 s to 13 s (both of those: bands at 320 k-points) on 16 vCPUs (AMD EPYC), summing to 33 s.", "BoltzTraP2, band interpolation and Boltzmann transport, 3 runs (8 atoms, 6 bands): from 9 s (168 irreducible k-points) to 12 s (390 irreducible k-points) on 4 vCPUs (AMD EPYC), summing to 32 s.", "Together these used 14 vCPU-minutes."]}}